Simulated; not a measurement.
{"formula": "Fe6AlB2", "space_group": "Immm", "property": "magnetic moments under pressure", "method": {"name": "r²SCAN, from cells of slightly less and more volume with the shape and atoms relaxed, at 0 K", "program": "dft", "known_error": "In our tests of r²SCAN on three strongly magnetic metals, the net moment's fall with pressure was within 12% of the measured one in two of them, but three times too small in YFe₂, and in 29 crystals whose d ln m/d ln V was 1 or more, another meta-GGA found no magnetic order in half, and typically differed by a factor of two in the rest."}, "notes": ["The remaining notes are on the crystal's structure and ground state.", "r²SCAN puts the magnetic metals Cr, Fe and Co too low in energy beside many of their compounds, so one that has been made can seem unstable, most of all where that element is among its competing phases.", "r²SCAN can give a metal moments that are too large, or that the real one lacks, and can choose the wrong order."], "structure": {"cell": {"a": 6.709, "b": 7.091, "c": 7.815}, "sites": [["Fe", "8l", 0, 0.2197, 0.2476], ["Fe", "8m", 0.2996, 0, 0.3184], ["Fe", "8n", 0.2916, 0.2004, 0], ["Al", "2a", 0, 0, 0], ["Al", "2c", 0.5, 0.5, 0], ["B", "4g", 0, 0.36, 0], ["B", "4j", 0.5, 0, 0.1109]], "relaxed_in": "r²SCAN", "starting_structure": "a calculated one from the Alexandria database"}, "values": {"log_moment_slope_with_log_volume": 0.85, "hydrostatic_bulk_modulus_GPa": 178}, "ground_state": {"method": "r²SCAN", "program": "dft", "energy_above_hull_meV_per_atom": 89, "magnetic_order": "ferromagnetic"}, "notes_on_the_results": {"notes": ["With 2% less and more volume (steps of 0.02 in ln V), and the shape and atoms relaxed, in the same magnetic order, the pressure changes by +3.70 and −3.42 GPa, which is a bulk modulus of 178 GPa. Each 1% of volume changes a by 0.33%, b by 0.39% and c by 0.28%.", "The integral of the spin density's size, which is 1.82 μB per atom, changes by −1.75% when squeezed and by +1.63% when stretched, so d ln m/d ln V is 0.85. The net moment changes by −0.234 and +0.212 μB per formula unit."]}, "run_times": {"this_property": ["r²SCAN relaxation in a fixed cell, 6 runs (18 atoms, 500 k-points, spin-polarised): from 63 s (3 steps) to 1.9 min (4 steps) on 16 vCPUs (Intel Xeon), summing to 9.1 min."]}}